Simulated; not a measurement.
{"material": "amorphous Hf₇₃Si₂₁Zr₆ oxynitride with 24% N", "family": "amorphous high-κ oxides", "design": {"base": "Hf", "second": "Si", "second_percent": 21, "third": "Zr", "third_percent": 6, "fourth": null, "fourth_percent": 0, "nitrogen": 24}, "nominal_atomic_percent": {"Hf": 26.21, "N": 15.38, "O": 48.72, "Si": 7.54, "Zr": 2.15}, "method": "One cell of this glass, which learned potentials quenched from the melt and DFT then relaxed. One cell's values scatter about the glass's. Springs kept the hot anions from pairing. So fast a quench leaves more disorder than a real glass has, and the composition may really crystallise or unmix. VASP then calculated the cells in r²SCAN+rVV10 at one k-point, without spin. A cell counts as relaxed if no force is over 0.15 eV/Å. A learned potential proposes how the ions follow a strain or a field, and directions in which it slides are pinned. That can leave one cell's modulus a fifth too high. The moduli are Voigt's averages, an upper bound. Neighbours are counted within 1.32 times the cation's usual distance to its three nearest anions, and their means are over the cations. The mean bond length averages each kind of bond's median. The formation energy is from the elements' crystals and molecules, whose runs had their own cutoff and k-meshes, with no correction. The electrons' responses are plain r²SCAN's. The spectrum is of independent electrons on a finer mesh, with the empty bands raised by HSE06's shift. Tauc's line is fitted where α is 30,000 to 200,000 per cm, and no gap is given where it ends well below the cells' lowest transitions. The index is at 633 nm, from ε∞ in a finite field, with that spectrum's dispersion.", "check_against_measurements": {"summary": "Against measurements on dense films and bulk glasses of oxides and oxynitrides, this method's mean error, and its root-mean-square error in a change, were: density 1% low and 5% (45 cases); Young's modulus 18% low and 21% (29 cases); index 1% high and 3% (34 cases); dielectric constant κ 3% low and 37% (76 cases); Tauc gap 13% low and 23% (31 cases, and 1 with no value). Over amorphous materials of all sorts, they were 1% high and 2% for 50 bond lengths, and 1% high and 13% for 53 coordination numbers. No formation energy or thermal conductivity was compared.", "properties": {"density": {"bar": "met", "least_change_taken_as_resolved": "12%"}, "Young's modulus": {"bar": "missed, with an error in a change of 21% (23% among films), against a bar of 11% and 64% for predicting no change", "least_change_taken_as_resolved": "26%"}, "refractive index": {"bar": "missed, with an error in a change of 4.1% among films, against a bar of 3.5% and 19% for predicting no change", "least_change_taken_as_resolved": "7%"}, "dielectric constant κ": {"bar": "missed, with an error in a change of 37% (45% among films), against a bar of 15% and 90% for predicting no change", "least_change_taken_as_resolved": "57%"}, "Tauc gap": {"bar": "missed, with an error in a change of 23%, against a bar of 9% and 39% for predicting no change", "least_change_taken_as_resolved": "26%"}, "mean bond length": {"bar": "missed, with an error in a change of 2.7% among films, against a bar of 2% and 22% for predicting no change", "least_change_taken_as_resolved": "4%"}, "mean coordination number": {"bar": "missed, with an error in a change of 13% (15% among films), against a bar of 10% and 69% for predicting no change", "least_change_taken_as_resolved": "17%"}}}, "atoms_in_the_cell": {"Hf": 27, "N": 16, "O": 50, "Si": 8, "Zr": 2}, "density_g_per_cm3": 7.893, "youngs_modulus_gpa": 133.278, "mean_coordination": 5.595, "mean_bond_length_angstrom": 2.059, "formation_energy_ev_per_atom": -2.985, "static_dielectric_constant": 16.353, "refractive_index": 2.136, "tauc_gap_ev": 4.097, "bulk_modulus_gpa": 97.639, "shear_modulus_gpa": 52.369, "electronic_dielectric_constant": 4.382, "hse06_gap_between_levels_at_gamma_ev": 4.093, "failures": [], "structure_from_the_learned_potential": {"cubic_cell_side_angstrom": 11.011, "positions_angstrom": {"Hf": [[4.204, 5.893, 7.116], [2.655, 5.712, 10.551], [4.945, 2.889, 3.532], [9.525, 1.639, 0.201], [5.708, 7.626, 1.47], [10.98, 7.424, 3.153], [5.85, 7.723, 4.647], [9.195, 7.941, 5.835], [7.879, 9.424, 10.506], [2.283, 10.992, 9.85], [10.952, 4.677, 4.958], [6.324, 5.758, 10.08], [8.848, 0.078, 5.328], [6.316, 1.61, 10.357], [7.948, 5.601, 3.044], [5.656, 10.913, 3.805], [0.884, 3.125, 9.646], [2.786, 8.861, 1.875], [8.492, 9.703, 2.477], [3.642, 9.311, 7.073], [1.143, 6.308, 7.539], [1.738, 3.888, 2.535], [8.427, 2.37, 3.211], [5.596, 1.076, 6.901], [2.701, 6.668, 4.484], [6.838, 8.661, 7.76], [10.757, 9.538, 8.204]], "N": [[6.269, 10.587, 10.309], [7.545, 2.134, 0.981], [2.403, 1.83, 8.518], [7.76, 0.337, 3.547], [2.607, 7.58, 6.388], [0.674, 3.021, 4.007], [4.507, 9.091, 0.829], [4.598, 1.087, 2.497], [5.602, 1.663, 4.992], [6.7, 3.727, 2.835], [1.551, 10.422, 7.827], [9.535, 2.06, 5.517], [3.681, 9.553, 9.213], [1.121, 5.701, 3.448], [6.261, 7.993, 9.865], [7.679, 5.241, 0.838]], "O": [[3.128, 3.844, 9.843], [9.475, 8.811, 3.917], [4.735, 9.537, 4.996], [10.818, 8.857, 1.621], [0.466, 1.274, 10.464], [2.384, 10.749, 1.202], [1.298, 4.782, 0.701], [5.69, 5.436, 8.334], [4.623, 6.186, 0.245], [0.613, 9.558, 10.149], [10.58, 0.291, 4.117], [10.151, 5.255, 7.059], [8.151, 1.717, 9.434], [8.075, 6.954, 7.294], [3.581, 0.399, 6.58], [3.779, 3.892, 7.226], [5.288, 7.743, 6.896], [5.178, 2.208, 8.587], [10.473, 6.737, 4.976], [9.938, 2.174, 2.041], [8.448, 5.588, 9.368], [2.441, 2.35, 1.471], [7.767, 6.851, 4.693], [7.874, 4.138, 7.294], [10.281, 7.37, 10.496], [3.972, 1.067, 10.773], [5.622, 10.204, 7.509], [0.84, 5.229, 9.277], [10.707, 2.654, 8.167], [9.074, 4.248, 4.004], [7.491, 9.174, 5.855], [8.674, 9.415, 8.688], [9.996, 9.84, 6.388], [7.633, 0.876, 6.876], [2.941, 6.419, 8.686], [1.666, 5.162, 6.019], [4.045, 7.685, 3.019], [8.982, 10.653, 0.685], [9.698, 6.239, 2.062], [6.109, 6.423, 2.984], [6.498, 9.073, 3.092], [10.088, 3.564, 10.679], [7.738, 8.276, 1.164], [4.595, 6.08, 5.129], [5.839, 3.718, 10.853], [3.485, 4.2, 3.421], [1.718, 8.346, 3.585], [1.214, 1.402, 5.947], [10.752, 7.737, 7.561], [1.805, 7.627, 0.513]], "Si": [[3.395, 1.081, 1.301], [6.918, 3.711, 1.106], [5.026, 9.356, 10.236], [0.087, 1.665, 4.801], [2.096, 0.855, 7.134], [0.318, 8.352, 0.182], [3.68, 2.989, 8.548], [8.671, 5.477, 7.73]], "Zr": [[9.684, 5.483, 0.093], [8.878, 2.451, 7.513]]}}, "structure_relaxed_by_dft": {"cubic_cell_side_angstrom": 10.956, "positions_angstrom": {"Hf": [[4.228, 5.904, 7.108], [2.62, 5.696, 10.509], [4.746, 2.872, 3.323], [9.483, 1.536, 0.265], [5.459, 7.476, 1.468], [10.939, 7.484, 3.178], [5.986, 7.677, 4.791], [9.188, 7.854, 5.896], [7.992, 9.019, 10.512], [2.387, 10.918, 9.748], [10.826, 4.68, 4.88], [6.339, 5.66, 10.029], [8.815, 0.091, 5.327], [6.336, 1.462, 10.254], [7.887, 5.621, 2.929], [5.539, 10.823, 3.999], [0.86, 3.141, 9.667], [2.611, 8.832, 1.842], [8.225, 9.65, 2.551], [3.575, 9.276, 6.917], [1.119, 6.254, 7.443], [1.762, 3.913, 2.55], [8.225, 2.356, 3.211], [5.512, 1.311, 6.791], [2.733, 6.511, 4.386], [6.747, 8.925, 7.806], [10.726, 9.533, 8.143]], "N": [[6.402, 10.352, 9.996], [7.47, 2.026, 0.99], [2.413, 1.808, 8.478], [7.635, 0.342, 3.648], [2.606, 7.439, 6.376], [0.648, 3.012, 3.914], [4.409, 9.071, 0.803], [4.731, 0.794, 2.484], [5.492, 1.834, 4.871], [6.545, 3.728, 2.739], [1.613, 10.368, 7.712], [9.451, 2.122, 5.46], [3.781, 9.513, 9.071], [1.045, 5.679, 3.342], [6.234, 7.837, 9.909], [7.723, 5.11, 0.795]], "O": [[3.048, 3.808, 9.806], [9.379, 8.78, 3.865], [4.52, 9.26, 4.937], [0.307, 8.911, 1.643], [0.503, 1.307, 10.479], [2.368, 10.819, 1.155], [1.3, 4.554, 0.647], [5.727, 5.385, 8.278], [4.569, 6.028, 0.223], [0.69, 9.569, 10.046], [10.549, 0.264, 4.169], [9.967, 5.322, 6.913], [8.19, 1.658, 9.389], [7.939, 7.01, 7.311], [3.542, 0.518, 6.388], [3.82, 3.858, 7.195], [5.29, 7.778, 7.003], [5.168, 2.22, 8.611], [10.659, 6.842, 5.061], [9.798, 2.008, 2.129], [8.45, 5.579, 9.31], [3.093, 2.502, 1.774], [7.888, 6.758, 4.7], [7.753, 4.137, 7.247], [9.972, 7.634, 10.57], [4.088, 1.03, 10.705], [5.536, 10.33, 7.137], [0.655, 5.318, 9.334], [10.651, 2.758, 8.139], [8.981, 4.246, 3.875], [7.455, 9.127, 5.844], [8.681, 9.38, 8.644], [9.964, 9.757, 6.342], [7.541, 0.956, 6.808], [2.877, 6.264, 8.631], [1.579, 5.028, 5.966], [3.751, 7.325, 2.647], [8.888, 10.436, 0.731], [9.687, 6.313, 2.001], [6.084, 6.474, 3.078], [6.351, 9.04, 3.207], [9.984, 3.494, 10.72], [7.575, 8.103, 1.323], [4.657, 6.127, 5.155], [5.833, 3.635, 10.732], [3.427, 4.403, 3.578], [1.775, 8.295, 3.663], [1.129, 1.527, 5.969], [10.699, 7.701, 7.64], [1.778, 7.514, 0.303]], "Si": [[3.567, 0.996, 1.308], [6.873, 3.626, 1.05], [5.055, 9.251, 10.188], [0.054, 1.695, 4.76], [2.091, 0.901, 7.049], [0.351, 8.377, 0.123], [3.668, 2.981, 8.535], [8.517, 5.513, 7.664]], "Zr": [[9.716, 5.455, 0.054], [8.829, 2.497, 7.484]]}}, "run_times": ["melt and quench on the learned potential PET-MAD-S 1.6 (with VASP's single points, to correct its pressure), 6 runs (95 to 103 atoms): 5,282 to 6,266 s each on 4 vCPUs (AMD EPYC).", "r²SCAN+rVV10 relaxation in VASP, 6 runs (95 to 103 atoms): 425 to 2,180 s each on 16 vCPUs (AMD EPYC, Intel Xeon).", "r²SCAN response to a field in VASP, 4 runs (103 atoms): 987 to 1,870 s each on 16 vCPUs (AMD EPYC, Intel Xeon).", "r²SCAN+rVV10 force constants in VASP, 4 runs (103 atoms): 463 to 560 s each on 16 vCPUs (AMD EPYC, Intel Xeon).", "r²SCAN+rVV10 elastic constants in VASP, 6 runs (95 to 103 atoms): 799 to 1,395 s each on 16 vCPUs (AMD EPYC, Intel Xeon).", "HSE06 levels in VASP, 4 runs (103 atoms): 157 to 205 s each on 16 vCPUs (AMD EPYC, Intel Xeon).", "r²SCAN optical spectrum in VASP, 4 runs (103 atoms): 528 to 925 s each on 16 vCPUs (AMD EPYC, Intel Xeon)."]}